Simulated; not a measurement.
{"formula": "Zr5Si3", "space_group": "P6_3/mcm", "property": "phonon-limited electrical resistivity", "method": {"name": "Harmonic phonons and their coupling to the electrons by linear response in r²SCAN, without spin–orbit coupling, and then the Boltzmann equation, whose result our own script scales to the converged plasma energy", "program": "dft", "known_error": "In our tests it gave 0.35 to 1.6 times the measured resistivities of 37 compounds, and typically 0.85 times."}, "notes": ["The mesh of phonons stands for a supercell 11 Å wide. The electrons' smearing of 0.4 eV, with which the phonons were calculated, can hide a weak charge-density wave. For the sums over the Fermi surface, the phonons and their coupling were interpolated onto a much denser mesh.", "The resistivity that is given without an axis is the inverse of the conductivity's mean over directions, the mean free path is a mean too, and the plasma energy a root mean square.", "In our tests on 20 superconductors, λ in r²SCAN was typically 1.5 times the value inferred from experiment."], "caution": "Some of these results are doubtful; see the notes after them.", "values": {"resistivity_300K_microohm_cm": 39, "resistivity_by_axis_300K_microohm_cm": {"a": 52, "c": 26}, "resistivity_rise_300K_percent_per_K": 0.37, "resistivity_77K_microohm_cm": 5.1, "resistivity_of_8nm_wire_along_best_of_three_axes_300K_microohm_cm": 34, "current_weighted_mean_free_path_300K_nm": 7.0, "drude_lifetime_300K_fs": 16, "electronic_thermal_conductivity_by_wiedemann_franz_300K_W_per_m_K": 19, "plasma_energy_eV": 2.8, "plasma_energy_by_axis_eV": {"a": 2.4, "c": 3.4}, "root_mean_square_fermi_speed_1e6_m_per_s": 0.41, "states_of_both_spins_at_fermi_level_per_eV_per_atom": 0.35, "electron_phonon_coupling_lambda": 0.26, "transport_electron_phonon_coupling": 0.27, "phonon_energy_below_which_half_of_the_transport_coupling_lies_meV": 19, "phonon_energy_below_which_half_of_the_resistivity_at_77K_lies_meV": 17}, "structure": {"cell": {"a": 7.998, "c": 5.572}, "sites": [["Zr", "4d", "1/3", "2/3", 0], ["Zr", "6g", 0.2544, 0, 0.25], ["Si", "6g", 0.6114, 0, 0.25]], "relaxed_in": "r²SCAN", "starting_structure": "a measured one from the Crystallography Open Database"}, "ground_state": {"method": "r²SCAN", "program": "dft", "energy_above_hull_meV_per_atom": 22, "magnetic_order": "none"}, "notes_on_the_results": {"notes": ["In μΩ cm, the resistivity is 1207 times the transport coupling, λ_tr, over the square of the plasma energy in eV, times 0.94 for how fully 300 K excites the phonons, and times 0.97 for the rest: the current favours the states that scatter least, and the bands change within kT of the Fermi level. The rise with temperature and the value at 77 K are by Ziman's formula, which at 77 K lay 10 to 80% above the full Boltzmann equation in our tests.", "The wire is a square one along c, the best of three directions at right angles, whose walls scatter every electron diffusely. Wires in other directions may differ: in our two tests on cubic metals, they gave up to 7% more in NiAl, and about twice as much in ReO₃.", "The mean free path isn't scaled to the converged plasma energy, and its convergence with the mesh for the Fermi surface wasn't checked. With an eighth of the points on the mesh for the Fermi surface, the resistivity comes out 2% higher, and changes by up to 4% along single directions, and the wire's differs by 2%. The full mesh's density of states is within 3% of the converged one. The phonons' own mesh wasn't refined."]}, "run_times": {"this_property": ["r²SCAN single point, 2 runs (16 atoms): 8 s (36 k-points) and 24 s (441 k-points) on 4 vCPUs (Intel Xeon).", "r²SCAN relaxation (16 atoms, 175 k-points, 3 steps): 12 s on 4 vCPUs (Intel Xeon 6975P-C).", "r²SCAN DFPT electron–phonon coupling with its ground state, Boltzmann resistivity and Eliashberg equations (16 atoms, 6×6×6 k-mesh, 2×2×2 q-mesh, 16×16×16 fine k- and q-mesh): 3.0 h on 60 vCPUs (Intel Xeon).", "Together these used 181 vCPU-hours."]}}